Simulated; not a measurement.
{"formula": "Sc2CF2", "space_group": "R-3m", "property": "band gap under pressure", "method": {"name": "r²SCAN+rVV10, from cells of slightly less and more volume with the shape and atoms relaxed, at 0 K", "program": "dft", "known_error": "In our tests of r²SCAN on nine mostly stiff crystals without moments, the gap's dE/d ln V was on average 1.0 eV from the measured one and its dE/dP 7 meV per GPa, though a soft crystal's error per GPa can be many times that."}, "notes": ["Its molecules, chains or layers are only weakly bound to one another, so the modulus, and any slope per GPa, is rough.", "The remaining notes are on the crystal's structure and ground state.", "The gap in r²SCAN+rVV10 is typically 20 to 30% too narrow, by our tests."], "caution": "Some of these results are doubtful; see the notes after them.", "structure": {"cell": {"a": 3.26, "c": 21.147}, "sites": [["Sc", "6c", 0, 0, 0.3931], ["C", "3a", 0, 0, 0], ["F", "6c", 0, 0, 0.2204]], "relaxed_in": "r²SCAN+rVV10", "starting_structure": "a calculated one from the Alexandria database"}, "values": {"gap_slope_with_pressure_meV_per_GPa": -21.6, "gap_slope_with_log_volume_eV": 0.94, "least_direct_gap_slope_with_log_volume_eV": 0.77, "hydrostatic_bulk_modulus_GPa": 43.4}, "ground_state": {"method": "r²SCAN+rVV10", "program": "dft", "energy_above_hull_meV_per_atom": 21, "band_gap_eV": 1.21, "magnetic_order": "none"}, "notes_on_the_results": {"notes": ["With 2% less and more volume (steps of 0.02 in ln V), and the shape and atoms relaxed, the pressure changes by +1.00 and −0.74 GPa, which is a bulk modulus of 43.4 GPa. Each 1% of volume changes a by 0.09% and c by 0.83%.", "The r²SCAN+rVV10 gap changes by −20 meV when squeezed and by +18 meV when stretched, so dE/d ln V is 0.94 eV and dE/dP is −21.6 meV per GPa.", "The least direct gap changes by −16 meV when squeezed and by +15 meV when stretched, so its dE/d ln V is 0.77 eV and its dE/dP is −17.8 meV per GPa.", "A slope of under 1 eV in the volume is within the method's error, so even its sign is unsure.", "The remaining notes are on the crystal's structure and ground state.", "The crystal's relaxation began in space group C2/m with 5 atoms in the primitive cell, and ended within 0.03 Å of the higher symmetry of space group R-3m.", "The crystal lies 21 meV per atom above another structure of this formula, one from our own calculations in space group P-3m1."]}, "run_times": {"this_property": ["r²SCAN+rVV10 relaxation in a fixed cell, 7 runs (5 atoms, 576 k-points): from 6 s (1 step) to 13 s (4 steps) on 16 vCPUs (AMD EPYC), summing to 67 s.", "r²SCAN+rVV10 single point with band energies, 3 runs (5 atoms): from 7 s (144 k-points, bands at 113 k-points) to 7 s (147 k-points, bands at 86 k-points) on 4 vCPUs (AMD EPYC), summing to 21 s.", "Together these used 19 vCPU-minutes."]}}